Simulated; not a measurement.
{"step": "Si–O + H₂ → Si–H + H–O", "site": "one of the stack's own Si–O bonds", "place": "0.0 Å into the amorphous Al₂O₃ from interface 1, the Si face, (0001), of 4H-SiC under Al₂O₃", "stack": "Al₂O₃ on 4H-SiC(0001)", "series": ["the step X–Y + H₂ → X–H + H–Y (X and Y are the bond's own atoms), at the bonds of one interface in a stack of Al₂O₃ on 4H-SiC(0001), at interface 1, the Si face, (0001), of 4H-SiC under Al₂O₃"], "model": "The clean cell has 285 atoms and is 11.1 × 11.1 Å in the plane. It repeats 12 Å of 4H-SiC and 12 Å of amorphous Al₂O₃, with no vacuum. The cell is a periodic stack of 12 Å of 4H-SiC(0001), at its own r²SCAN lattice in the plane, and 12 Å of amorphous Al₂O₃, of about 3.1 g/cm³. The channel's two faces have 13 Si–O, 7 C–Al, 6 C–O, 2 C–H and 2 Si–H bonds. The film has just enough oxygen to close every shell. The learned potentials NEP89 and PET-MAD melted the film and cooled it over about 90 ps, with restraints that kept the faces' chosen bonds, the layers and a small dipole, and kept it from crystallising. It was chosen from several such quenches for a clean gap and a weak field in the channel, in r²SCAN. r²SCAN made and undid 12 defects in it, to let it settle, and relaxed its atoms and its period. A real interface has many local structures, and this is only one model. The disorder of so small a cell leaves a built-in field of about 0.9 V/nm in the film, in HSE06, which shifts its levels with depth.", "method": "Plane-wave PAW DFT in our DFT code, with waves that fade out about a cutoff of 510 eV and end at 561, the one k-point (¼, ¼, ¼) and 0.01 eV of Gaussian smearing. A model of springs sketched routes for this step, with its possible partners and the sides from which they meet. PET-MAD and another learned potential followed those, and proposed 2 routes. The meta-GGA r²SCAN took a single point at each one's top, and relaxed the ends of each, with all atoms free in a fixed lattice. It ran a climbing-image nudged elastic band of five inner images on 2 of them, and the one with about the lowest top is given, with a preference for the named bonds and for low ends. The screened hybrid HSE06 then relaxed that route's ends and band again. The values in the double range-separated hybrid HISS are single points on HSE06's structures. The values in r²SCAN+rVV10 and the GGA RPBE are single points on r²SCAN's structures. The periodic images of each stage's fitted dipole are removed by this study's own model of layered dielectrics. Every functional's start, top and end were solved with a search for lower electronic states. This is one step at one site of one model, and another mechanism can be lower. The energies have no vibrations, tunnelling or temperature.", "known_errors": "Against 10 measured activation energies of H₂'s reaction with dangling bonds and of the H's loss, with zero-point terms, HSE06 was 0.35 eV off on average (16% of their size). That missed our marks, but beat predicting no change between like cases. The others' mean misses were: HISS 0.36 eV (17%), r²SCAN 0.39 eV (18%). At the Si and Ge of a channel, its barriers counted from H₂ in the gas were on average 0.33 eV too low (21%), and its energies to free an H atom 0.48 eV too high (18%). Some of the measured barriers count from H₂ dissolved in the oxide, which could move that first error by 0.1 eV (6%) either way. Those are all in Si, SiGe, SiC or SiO₂, and no other material's, passivant's or step's energy was checked. In 162 cases drawn at random, a wider search from another seed found a top over 0.1 eV lower in r²SCAN for 11, by up to 1.05 eV (65% of its barrier). In 124 cases, VASP's r²SCAN barrier on the same structures differed by 0.01 eV on average (0.9%).", "notes": ["The two paths differ in whether O156–Al248 changes, so some of the functionals' spread may come from that."], "conventions": "The reaction energy is the end's less the start's. Each is this route's own local minimum, with the reactants or the products side by side, and their lowest form can lie well under it. Atoms keep their numbers in the clean stack, but for added ones and the site's own H, which follow those, and z runs across the layers. Each near atom is given in one periodic image, so a bond may cross the cell's edge. An IAO charge is an atom's charge in our DFT code's intrinsic atomic orbitals.", "bonds_in_HSE06": {"broken": ["Si149–O164", "O155–Al217", "O156–Al248", "Al175–O205", "O187–Al243", "H286–H287"], "formed": ["Si149–H286", "O164–H287", "O205–Al243"]}, "barrier_eV": {"HSE06": 2.31, "HISS": 2.49, "r²SCAN": 2.44, "r²SCAN+rVV10": 2.44, "RPBE": 2.2}, "reverse_barrier_eV": {"HSE06": 1.15, "HISS": 1.35, "r²SCAN": 1.18, "r²SCAN+rVV10": 1.16, "RPBE": 0.97}, "reaction_energy_eV": {"HSE06": 1.17, "HISS": 1.14, "r²SCAN": 1.26, "r²SCAN+rVV10": 1.27, "RPBE": 1.23}, "eV over the neutral site alone and H₂ in the gas": {"start": {"HSE06": 0.63, "HISS": 0.56, "r²SCAN": 0.59, "r²SCAN+rVV10": 0.48, "RPBE": 1.07}, "top": {"HSE06": 2.94, "HISS": 3.04, "r²SCAN": 3.03, "r²SCAN+rVV10": 2.91, "RPBE": 3.27}, "end": {"HSE06": 1.8, "HISS": 1.7, "r²SCAN": 1.84, "r²SCAN+rVV10": 1.75, "RPBE": 2.31}}, "agreement_of_the_functionals": {"spread_of_the_barrier": "0.29 eV, or 13% of HSE06's barrier", "all_give_the_reaction_energy_one_sign": true}, "paths": {"HSE06": {"distance_along_it_angstrom": [0.0, 1.17, 2.46, 3.42, 4.55, 5.86, 7.1], "uncorrected_energy_eV": [0.0, 0.43, 1.14, 2.32, 2.31, 1.5, 1.17], "lengths_angstrom": {"Si149–O164": [1.66, 1.66, 1.68, 1.78, 2.01, 2.82, 3.19], "Si149–H286": [3.56, 3.21, 2.57, 2.07, 1.55, 1.48, 1.43], "O155–Al217": [2.15, 2.17, 2.17, 2.11, 2.47, 2.81, 2.88], "O156–Al248": [2.28, 2.32, 2.34, 2.3, 2.44, 2.53, 2.62], "O164–H287": [2.56, 2.06, 1.76, 1.04, 0.98, 0.97, 0.96], "Al175–O205": [1.91, 1.91, 1.92, 1.91, 2.0, 2.7, 2.81], "O187–Al243": [1.84, 1.84, 1.85, 1.84, 1.85, 2.23, 2.42], "O205–Al243": [3.26, 3.23, 3.21, 3.32, 3.0, 1.95, 1.82], "H286–H287": [0.75, 0.74, 0.73, 1.25, 1.54, 1.3, 1.76]}}, "r²SCAN": {"distance_along_it_angstrom": [0.0, 1.26, 2.43, 3.42, 4.42, 5.58, 6.7], "uncorrected_energy_eV": [0.0, 0.49, 1.18, 2.45, 2.42, 1.46, 1.26], "lengths_angstrom": {"Si149–O164": [1.67, 1.67, 1.68, 1.83, 2.23, 2.9, 3.21], "Si149–H286": [3.55, 3.14, 2.5, 1.75, 1.51, 1.47, 1.43], "O155–Al217": [2.16, 2.17, 2.2, 2.19, 2.57, 2.81, 2.8], "O164–H287": [2.54, 2.02, 1.77, 1.05, 0.98, 0.97, 0.96], "Al175–O205": [1.91, 1.91, 1.93, 1.94, 2.1, 2.77, 2.75], "O187–Al243": [1.85, 1.85, 1.85, 1.85, 1.89, 2.35, 2.56], "O205–Al243": [3.25, 3.22, 3.16, 3.19, 2.77, 1.85, 1.8], "H286–H287": [0.75, 0.73, 0.73, 1.23, 1.47, 1.29, 1.73]}}}, "hydrogen's_vibrations_in_r²SCAN": {"moving_atoms_with_all_others_held": ["H286", "H287"], "harmonic_modes_per_cm": {"start": [477, 567, 585, 779, 903, 4287], "top": ["244i", 1004, 1210, 1270, 1566, 2364], "end": [548, 667, 761, 925, 2630, 3681], "H₂ in the gas": [4437]}, "zero_point_energy_to_add_eV": {"barrier": {"H": -0.011, "D": -0.008}, "top_over_H₂_in_the_gas": {"H": 0.18, "D": 0.13}, "reverse_barrier": {"H": -0.111, "D": -0.079}, "reaction_energy": {"H": 0.1, "D": 0.071}}}, "rates": {"about": "Estimates as (kT/h) exp(−barrier/kT), with any zero-point term above, and with no entropy or tunnelling. They are for atoms that already lie as at that end, so the supply of a reactant isn't in them. A barrier under 0.15 eV has none, nor has a path with no top between its ends, or an end that is held or that lies over a dip. The isotope ratio is from the harmonic partition functions of the modes above. An error of 0.1 eV is a factor of 18 at 125 °C, and of 6 at 400 °C.", "forward at 125 °C": {"log10_per_second": {"HSE06": -16.2, "HISS": -18.5, "r²SCAN": -17.8, "r²SCAN+rVV10": -17.8, "RPBE": -14.8}, "spread_in_decades": 3.7, "rate_over_that_with_D_for_every_moving_H": 1.7}, "forward at 400 °C": {"log10_per_second": {"HSE06": -4.1, "HISS": -5.4, "r²SCAN": -5.0, "r²SCAN+rVV10": -5.0, "RPBE": -3.2}, "spread_in_decades": 2.2, "rate_over_that_with_D_for_every_moving_H": 1.8}, "reverse at 125 °C": {"log10_per_second": {"HSE06": -0.2, "HISS": -2.8, "r²SCAN": -0.6, "r²SCAN+rVV10": -0.4, "RPBE": 2.0}, "spread_in_decades": 4.8, "rate_over_that_with_D_for_every_moving_H": 3.4}, "reverse at 400 °C": {"log10_per_second": {"HSE06": 5.4, "HISS": 3.9, "r²SCAN": 5.1, "r²SCAN+rVV10": 5.3, "RPBE": 6.7}, "spread_in_decades": 2.8, "rate_over_that_with_D_for_every_moving_H": 2.4}}, "electrons_in_HSE06": {"gap of 4H-SiC, eV": 3.13, "start": {"iao_charges": {"H286": 0.09, "H287": 0.01, "Si149": 1.28, "O164": -0.87}}, "top": {"iao_charges": {"H286": -0.32, "H287": 0.37, "Si149": 1.24, "O164": -0.72}, "localised orbitals over the valence edge of 4H-SiC": [{"eV": 0.08, "spin": "both", "filling": 1.0, "largest_shares": {"H286": 0.28, "C124": 0.08, "O163": 0.07, "C123": 0.06}}]}, "end": {"iao_charges": {"H286": -0.13, "H287": 0.41, "Si149": 0.93, "O164": -0.78}}}, "ends_in_HSE06": {"start": [{"atom": "H286", "bonds_angstrom": {"H287": 0.75}}, {"atom": "H287", "bonds_angstrom": {"H286": 0.75}}, {"atom": "Si149", "bonds_angstrom": {"O164": 1.665, "C134": 1.879, "C135": 1.879, "C124": 1.882}, "bond_angles_degrees": [103.0, 107.6, 109.4, 111.0, 111.4, 114.5]}, {"atom": "O164", "bonds_angstrom": {"Si149": 1.665, "Al217": 1.903, "Al175": 1.968}, "bond_angles_degrees": [96.3, 120.4, 129.2]}], "end": [{"atom": "H286", "bonds_angstrom": {"Si149": 1.429}}, {"atom": "H287", "bonds_angstrom": {"O164": 0.958}}, {"atom": "Si149", "bonds_angstrom": {"H286": 1.429, "C124": 1.861, "C134": 1.861, "C135": 1.884}, "bond_angles_degrees": [100.3, 104.3, 111.3, 112.1, 113.8, 114.1]}, {"atom": "O164", "bonds_angstrom": {"H287": 0.958, "Al175": 1.799, "Al217": 1.814}, "bond_angles_degrees": [114.9, 120.4, 124.7]}]}, "near_atoms_in_HSE06_angstrom": {"start": {"H287": [0.76, -0.26, 1.7], "O164": [-0.76, 0.78, -0.07], "H286": [0.52, -0.85, 1.31], "Si149": [-0.65, 0.61, -1.73], "Al217": [-0.34, 2.29, 1.01], "O163": [-0.01, -2.47, -0.13], "O154": [2.48, -0.21, -0.07], "Al175": [-2.42, 0.3, 0.87], "C124": [1.07, 1.05, -2.34], "O223": [1.12, 1.71, 2.11], "C134": [-1.05, -1.11, -2.36], "O161": [-2.57, -1.36, -0.03], "O155": [1.5, 2.56, -0.08], "O205": [-1.8, 1.75, 1.94], "O181": [-0.75, -2.17, 2.48], "Al221": [2.68, 1.39, 0.97], "C135": [-1.93, 1.82, -2.37], "Al177": [0.76, -1.67, 3.26], "O162": [-3.6, 1.19, -0.08], "Al274": [3.18, -1.74, 1.27], "O189": [1.9, -2.64, 2.28], "O215": [-2.8, -0.36, 2.57], "O199": [3.49, -0.07, 2.05], "O218": [1.58, -0.26, 3.94], "Al233": [0.99, 1.48, 3.95], "Al265": [-2.33, 1.23, 3.55], "Si109": [1.07, 1.06, -4.23], "Si119": [-1.07, -1.13, -4.23], "Si120": [-1.93, 1.81, -4.24], "Al248": [-3.62, -4.84, 1.03], "Al243": [-3.81, 4.04, 3.12], "O156": [-4.73, 4.37, -0.06], "O187": [-4.54, 5.34, 4.21]}, "top, those over 0.1 Å from the start": {"H287": [0.0, 0.0, 0.0], "H286": [0.73, -0.61, -0.81], "Si149": [-0.62, 0.57, -1.84], "O163": [-0.04, -2.59, -0.16], "O154": [2.65, -0.24, 0.02], "Al175": [-2.53, 0.28, 0.92], "O223": [1.08, 1.61, 2.1], "O181": [-0.74, -1.93, 2.39], "O215": [-2.92, -0.33, 2.59], "O199": [3.54, -0.01, 2.12]}, "end, those over 0.1 Å from the start": {"H287": [-0.35, 0.13, 1.22], "O164": [-1.07, 0.75, 1.21], "H286": [-0.36, 0.38, -0.52], "Si149": [-0.55, 0.5, -1.93], "Al217": [-0.76, 2.52, 1.45], "O163": [0.05, -2.38, -0.19], "Al175": [-2.69, 0.04, 0.9], "C124": [1.16, 1.01, -2.45], "O223": [0.95, 1.98, 2.19], "C134": [-1.03, -1.21, -2.48], "O161": [-2.52, -1.48, -0.08], "O155": [1.65, 2.5, -0.14], "O205": [-2.39, 2.46, 2.28], "O181": [-0.76, -1.77, 2.36], "Al221": [2.75, 1.43, 0.89], "O189": [1.84, -2.55, 2.28], "O215": [-3.04, -0.26, 2.62], "O218": [1.51, -0.15, 3.86], "Al233": [0.92, 1.58, 3.99], "Al265": [-2.54, 1.34, 3.7], "Si109": [1.13, 1.02, -4.3], "Si119": [-1.04, -1.2, -4.32], "Al248": [-3.62, -4.69, 1.15], "Al243": [-3.58, 3.72, 2.84], "O156": [-4.75, 4.21, -0.1], "O187": [-4.45, 5.44, 4.3]}}, "other_routes_in_r²SCAN": ["Its top lies 0.01 eV under the given one's, and in it Si149–O164 doesn't change as named."], "in_a_second_code_eV": {"about": "r²SCAN single points on the same structures, over the start and uncorrected.", "VASP 6.6.1": {"top": 2.46, "end": 1.25}, "our DFT code": {"top": 2.45, "end": 1.26}}, "run_times": ["r²SCAN relaxation in our DFT code (285 atoms): 49 s on 16 vCPUs (AMD EPYC).", "r²SCAN single point with a search for lower states in our DFT code, 4 runs (285 to 287 atoms): 80 to 162 s each on 16 vCPUs (AMD EPYC, AMD EPYC 9755).", "searches for saddles and their ends with a learned potential, and not DFT (287 atoms): 26 s on one shared H100.", "r²SCAN single point in our DFT code, 2 runs (287 atoms): 32 to 65 s each on 16 vCPUs (AMD EPYC, Intel Xeon Platinum 8488C).", "r²SCAN relaxation of a reaction's end in our DFT code, 4 runs (287 atoms): 89 to 208 s each on 16 vCPUs (AMD EPYC 9755, Intel Xeon).", "search of the reaction's routes with the learned potential PET-MAD (287 atoms): 1,348 s on 16 vCPUs (AMD EPYC).", "r²SCAN elastic band in our DFT code, 2 runs (287 atoms): 632 to 673 s each on 16 vCPUs (AMD EPYC).", "HSE06 relaxation in our DFT code (285 atoms): 221 s on 16 vCPUs (AMD EPYC).", "HSE06 single point with a search for lower states in our DFT code (285 atoms): 33 s on one H200.", "HSE06 relaxation of a reaction's end in our DFT code, 2 runs (287 atoms): 266 to 586 s each on 16 vCPUs (Intel Xeon).", "HSE06 elastic band in our DFT code (287 atoms): 1,986 s on 32 vCPUs (AMD EPYC).", "HSE06 single point with a search for lower states in our DFT code, 3 runs (287 atoms): 437 to 788 s each on 32 vCPUs (AMD EPYC, Intel Xeon).", "HISS single point with a search for lower states in our DFT code, 3 runs (287 atoms): 516 to 1,092 s each on 32 vCPUs (AMD EPYC, Intel Xeon).", "HISS single point with a search for lower states in our DFT code (285 atoms): 75 s on one H200.", "RPBE single point with a search for lower states in our DFT code, 4 runs (285 to 287 atoms): 59 to 205 s each on 16 vCPUs (AMD EPYC, AMD EPYC 9755, Intel Xeon).", "r²SCAN+rVV10 single point with a search for lower states in our DFT code, 4 runs (285 to 287 atoms): 79 to 190 s each on 16 vCPUs (AMD EPYC, Intel Xeon, Intel Xeon 6975P-C).", "r²SCAN displacements of hydrogen in our DFT code, 3 runs (287 atoms): 336 to 410 s each on 16 vCPUs (AMD EPYC 9755)."]}